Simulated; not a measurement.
{"property": "capture of carriers at a defect's level", "host": "wurtzite AlN", "formula": "AlN", "space_group": "P6_3mc", "defect": "S on a site of N next to a vacancy of N", "symbol": "S_N–v_N", "level": "(0/-1)", "series": ["Capture at the levels of S_N–v_N in wurtzite AlN", "Capture at the (0/-1) level of S_N in wurtzite AlN, alone and with a neighbouring defect", "Capture at the (0/-1) level of v_N in wurtzite AlN, alone and with a neighbouring defect"], "method": "Every value is calculated by DFT, and not measured, in our plane-wave PAW DFT code. Each is under its method's name: the screened hybrid HSE06; DD-r²SCAN, which is r²SCAN with a share of 1/ε∞ = 0.236 of unscreened exact exchange; the middle-range hybrid HISS; or plain r²SCAN, whose gap is too narrow. The cell has 160 sites, on r²SCAN's lattice, with one mean-value k-point and smooth cutoffs centred on 480 eV (HSE06 and HISS) and 510 eV (DD-r²SCAN and r²SCAN). Each charge's start came from a search of many sites, shapes and spins in r²SCAN and HSE06, on an earlier build. HSE06 relaxed those starts. To find two states that a downhill path joins, one charge's structure is then given the other charge and relaxed. Each method relaxed both states at those spins, and followed each along the line through the minima, with closed shells kept unpolarised. Lower electronic states were searched for at both minima's structures, and not at the other points. The points take a looser SCF tolerance than the default, which moved a test's energy by under 0.2 meV. Where the carrier leaves its orbital on the defect, the difference of the two curves is extended as a straight line. Levels have Kumagai and Oba's correction (Phys. Rev. B 89, 195205), and count from that method's own band edges. The ions beyond the cell are added, as a second vibration that a point charge displaces, to the relaxation energies, Huang–Rhys factors, light, barriers and cross-sections. Cross-sections follow Alkauskas, Yan and Van de Walle (Phys. Rev. B 90, 075202), on each method's anharmonic curves. All take HSE06's electron–phonon coupling with the bands within 26 meV of the edge, uncorrected for the cell's charge, and a point charge's Sommerfeld factor at HSE06's harmonic mean mass. That analysis is by our own code. There is no spin–orbit coupling, dispersion term, vibrational entropy or narrowing of the gap by vibrations.", "lab_check": {"result": "This kind missed most of the marks that were set before it was compared with measurements. Only its levels passed. The figures are HSE06's, mostly for Si, Ge and GaN, and no gate oxide or silicon nitride was checked.", "levels": "Passed in HSE06 and DD-r²SCAN, and missed in the other two. 55 of 57 were found, and missed by 0.13 eV on average (10% of the gap), and by up to 0.67. DD-r²SCAN's missed by 0.13, HISS's by 0.18 and r²SCAN's by 0.28. Differences within a host missed by 0.14 eV, which is 90% of their mean size, though those over 0.2 eV had the right sign in 93% of pairs. The only three in oxides (Ga₂O₃ and ZnO) were all about 0.4 eV too shallow (34 to 71% of their depth). HSE06's gaps of GaN and AlN are 8% too narrow, and the other hybrids' 5 to 16% too wide. Oxides' gaps may be further off.", "relaxation_energies": "Missed. 20 were too large by 0.17 eV on average (53% of the measured mean), as an offset and not a factor, and the other hybrids' were larger still. In GaN about 0.07 eV of that comes from how the measured ones are defined. Changes within a host were good to 28%, and those over 0.1 eV had the right sign in 96% of pairs. Ten phonon energies were 37% too low, largely as they leave out the ions beyond the cell.", "light": "Missed. All 16 energies were too low, by 0.45 eV on average (17%; DD-r²SCAN's missed by 12% and HISS's by 11%) and by up to 1.3 in ZnO, though changes over 0.2 eV within a host all had the right sign. Ten widths in GaN were within 11% on average, but their order was unreliable.", "cross_sections": "Missed badly. 30 of 44 got a value. The 16 that release under three times their relaxation energy were off by a median factor of 10, and by up to 10⁵. The other 14 were off by a median factor of about 6,000, and by up to 10¹⁰ or more, nearly all too low, as were all 7 at attractive centres.", "barriers": "Missed. The cross-sections' own had a value for only 11, which missed by 0.02 eV on average, or as much as their size. Of the 16 classical barriers on the curves, 8 were under 0.1 eV, and the rest were 0.12 to 2.3 eV. So a high barrier or a small cross-section here doesn't show that the real capture is slow."}, "known_error": "A random sample, of 69 levels of 25 defects, was repeated in HSE06 in a cell about twice as large, at one k-point. In gaps over 2 eV the levels moved by 0.3% of the gap on average, the relaxation energies by 1.5% of their mean and the barriers by 5% of theirs. In narrower gaps those were 1.3%, 7% and 27%, the last mostly in a few cases. Cross-sections typically moved under twofold, but at worst by over 10⁵ (in Ge). By the later, fuller set of those repeats, about one in nine distances between the minima, and one in seven Huang–Rhys factors, moved by 10% or more. Searching 26 crossings in all coordinates changed their barriers by about 20% of their mean, and lowered 5 by over 0.1 eV. In a small cell, VASP's HSE06 repeated 172 sums of the two relaxation energies to 0.3% of their mean in the wider gaps, and to 0.5% in the narrower. In one more it ended in another electronic state, and was 55% higher. A barrier that rests on an extended curve is rough. Searching 61 defects again, with three times the random moves, found a lower state at 7 of their 183 stable charges (4%).", "definitions": "Q is the mass-weighted distance along the straight line from the higher charge's minimum (x = 0) to the lower's (x = 1). A charge's relaxation energy is its energy at the other's structure above its own minimum. Its phonon energy is from the cell's curvature along Q about that minimum, and its Huang–Rhys factor counts the phonons in its relaxation. A barrier on the curves is the least classical energy at which the two states meet, with the carrier at its band's edge. Tunnelling or a crossing off the line can make a real activation energy far lower, and a repulsive centre's field adds to it. Marcus's is (released − λ)²/4λ, for the mean relaxation energy λ, where the two are within twofold. A capture is inverted if it releases more than the final charge's relaxation energy. Light's energies are vertical ones, between the level and that band's edge. They're given where they lie in the gap and both charges keep the carrier on the defect, and don't show that it glows. A width is at half height, for a Gaussian. It takes one vibration along the line for all those in the cell, and so is narrower than they would give wherever soft and stiff ones both take part. A cross-section is for direct capture by many phonons alone, into one final structure, and is the coefficient over √(3kT/m), with the density-of-states mass. It leaves out capture through excited or hydrogen-like states, other vibrations, Auger capture and light, so a real one can be far larger. The carrier is taken to be in its band, though many oxides trap holes by themselves. A host's atom between the sites, with an empty site beside it, has sometimes just swung aside by about 1 Å, with its bonds whole. A small v is a vacancy.", "notes_with_values_in_HSE06_unless_they_name_another_method": ["Some of these results are doubtful; see the notes after them."], "band_gap_eV": {"HSE06": 5.59, "DD-r²SCAN": 6.65, "HISS": 6.62, "r²SCAN": 4.91}, "level_above_valence_band_eV": {"HSE06": 4.9, "DD-r²SCAN": 5.39, "HISS": 5.5, "r²SCAN": 4.25}, "distance_between_the_minima_u½Å": {"HSE06": 2.09, "DD-r²SCAN": 2.17, "HISS": 2.23, "r²SCAN": 2.08}, "longest_move_of_an_atom_Å": {"HSE06": 0.24, "DD-r²SCAN": 0.25, "HISS": 0.26, "r²SCAN": 0.24}, "part_of_each_relaxation_energy_from_ions_beyond_the_cell_eV": 0.2, "states": [{"charge": 0, "net_spin_μB": 0, "structure_in_HSE06": "One S lies on a 4-fold site of N, with 4 Al at 2.22 to 2.31 Å. A 4-fold site of N is empty, 2.96 Å from the S. Of the host's other atoms, these have drawn together: Al–Al from 3.11 to 2.54 Å.", "relaxation_energy_eV": {"HSE06": 0.88, "DD-r²SCAN": 0.95, "HISS": 0.98, "r²SCAN": 0.88}, "phonon_energy_meV": {"HSE06": 37, "DD-r²SCAN": 38, "HISS": 38, "r²SCAN": 37}, "Huang_Rhys_factor": {"HSE06": 20.0, "DD-r²SCAN": 22.0, "HISS": 22.0, "r²SCAN": 20.0}}, {"charge": -1, "net_spin_μB": 1, "structure_in_HSE06": "One S lies on a 4-fold site of N, with 4 Al at 2.21 to 2.33 Å. A 4-fold site of N is empty, 3.01 Å from the S. Of the host's other atoms, these have drawn together: Al–Al from 3.11 to 2.45 Å.", "relaxation_energy_eV": {"HSE06": 0.81, "DD-r²SCAN": 0.89, "HISS": 0.9, "r²SCAN": 0.83}, "phonon_energy_meV": {"HSE06": 35, "DD-r²SCAN": 36, "HISS": 36, "r²SCAN": 36}, "Huang_Rhys_factor": {"HSE06": 19.0, "DD-r²SCAN": 21.0, "HISS": 21.0, "r²SCAN": 19.0}}], "electron_capture": {"reaction": "S_N–v_N(0) + e⁻ → S_N–v_N(-1)", "centre": "neutral", "energy_released_eV": {"HSE06": 0.69, "DD-r²SCAN": 1.26, "HISS": 1.12, "r²SCAN": 0.66}, "barrier_on_the_curves_eV": {"HSE06": 0.01, "DD-r²SCAN": 0.04, "HISS": 0.02, "r²SCAN": 0.01}, "Marcus's_barrier_eV": {"HSE06": 0.01, "DD-r²SCAN": 0.03, "HISS": 0.01, "r²SCAN": 0.01}, "emitted_light_eV": {"DD-r²SCAN": 0.36, "HISS": 0.22}, "absorbed_light_that_frees_the_carrier_eV": {"HSE06": 1.58, "DD-r²SCAN": 2.2, "HISS": 2.1, "r²SCAN": 1.54}, "direct_multiphonon_cross_section_at_300_K_cm²": {"HSE06": 1e-16, "DD-r²SCAN": 5.1e-17, "HISS": 1e-16, "r²SCAN": 8.7e-17}, "its_range_among_the_hybrids_in_decades": 0.3, "in_HSE06": {"coupling_eV_per_u½Å": 0.0047, "coupling_taken_at": "S_N–v_N(-1)", "Sommerfeld_factor_at_300_K": 1.0, "coefficient_at_300_K_cm³_per_s": 2.2e-09, "cross_section_cm²": {"150 K": 1.6e-16, "450 K": 7.6e-17}, "its_activation_energy_near_300_K_eV": -0.02}}, "hole_capture": {"reaction": "S_N–v_N(-1) + h⁺ → S_N–v_N(0)", "centre": "attractive", "energy_released_eV": {"HSE06": 4.9, "DD-r²SCAN": 5.39, "HISS": 5.5, "r²SCAN": 4.25}, "barrier_rests_on_an_extended_curve_in": "HSE06, DD-r²SCAN, HISS and r²SCAN", "barrier_on_the_curves_eV": {"HSE06": "over 2.5", "DD-r²SCAN": "over 2.5", "HISS": "over 2.5", "r²SCAN": "over 2.5"}, "Marcus's_barrier_eV": {"HSE06": "over 2.5", "DD-r²SCAN": "over 2.5", "HISS": "over 2.5", "r²SCAN": "over 2.5"}, "emitted_light_eV": {"HSE06": 4.02, "DD-r²SCAN": 4.44, "HISS": 4.52, "r²SCAN": 3.37}, "its_width_at_0_K_eV": {"HSE06": 0.51, "DD-r²SCAN": 0.52, "HISS": 0.53, "r²SCAN": 0.51}, "absorbed_light_that_frees_the_carrier_eV": {"DD-r²SCAN": 6.29, "HISS": 6.4}, "doubts_on_the_cross_section": "In HSE06 the capture releases over three times its relaxation energy, where one vibration gives far too little, and other routes usually take over. An attractive centre often captures much faster through its hydrogen-like states.", "direct_multiphonon_cross_section_at_300_K_cm²": {"HSE06": "under 1e-24", "DD-r²SCAN": "under 1e-24", "HISS": "under 1e-24", "r²SCAN": "under 1e-24"}, "in_HSE06": {"coupling_eV_per_u½Å": 0.0055, "coupling_taken_at": "S_N–v_N(0)", "Sommerfeld_factor_at_300_K": 16.0}}, "agreement_between_methods": {"the_level_lies": {"in the gap's upper half": "HSE06, DD-r²SCAN, HISS and r²SCAN"}, "the_lower_barrier_on_the_curves_is": {"the electron's": "HSE06, DD-r²SCAN, HISS and r²SCAN"}, "the_electron's_capture_is": {"not inverted": "HSE06 and r²SCAN", "inverted": "DD-r²SCAN and HISS"}, "the_hole's_capture_is": {"inverted": "HSE06, DD-r²SCAN, HISS and r²SCAN"}, "range_of_λ_among_the_hybrids_as_percent_of_its_mean": 10}, "atoms_in_HSE06": {"orbital_that_takes_the_carrier": "By Löwdin's projections at x = 0.5 and one k-point, which can make like atoms differ, it has 18% on Al2 (mostly p), 17% on Al3 (mostly p), 15% on Al1 (mostly p), 6% on N1 (mostly p) and 6% on Al4 (mostly p), and 4% on the half of the atoms that is furthest from the defect.", "bonds_and_near_distances_that_change_most_Å_from_0_to_-1": ["Al3–Al1 3.102 → 2.799", "Al2–Al1 3.087 → 2.819", "Al3–Al2 2.786 → 2.907", "Al1–N3 1.901 → 2.004", "Al4–Al1 2.539 → 2.448", "N2–Al1 1.887 → 1.968", "Al3–N4 1.897 → 1.946", "Al8–N5 1.907 → 1.955", "N1–Al9 1.907 → 1.862"], "shortest_distances_between_a_vacancy's_neighbours_Å": ["Al–Al 2.54 → 2.45 (3.11 in the perfect crystal)", "Al–Al 2.79 → 2.91 (3.07 in the perfect crystal)", "Al–Al 3.10 → 2.80 (3.07 in the perfect crystal)", "Al–Al 3.09 → 2.82 (3.11 in the perfect crystal)", "Al–Al 3.18 → 3.15 (3.11 in the perfect crystal)", "Al–Al 3.19 → 3.16 (3.07 in the perfect crystal)"], "columns": "atom | place at x = 0, in Å from the defect's middle | move to x = 1, in Å | moments at x = 0 and 1, in μB", "nearest_atoms": ["S1 | 1.48 0.02 0.00 | 0.04 0.00 -0.01 | 0.00 0.02", "Al1 | -0.41 1.10 0.77 | -0.10 -0.16 -0.14 | 0.00 0.17", "Al2 | -1.45 -1.78 0.42 | 0.04 0.05 0.12 | 0.00 0.15", "Al3 | -1.45 -0.18 -1.85 | 0.04 0.13 0.03 | 0.00 0.13", "Al4 | -2.95 1.01 0.70 | -0.01 0.00 0.02 | 0.00 0.07", "Al5 | 1.62 -2.08 0.68 | 0.00 0.01 0.00 | 0.00 0.01", "Al6 | 3.38 0.99 0.68 | 0.01 0.00 0.00 | 0.00 0.00", "Al7 | 1.61 -0.03 -2.25 | 0.01 0.01 0.00 | 0.00 0.01", "N1 | -1.47 -1.76 2.40 | 0.00 -0.08 0.11 | 0.00 0.06", "N2 | 0.06 2.75 -0.01 | 0.00 -0.04 0.01 | 0.00 0.04", "N3 | 0.08 0.91 2.60 | -0.01 -0.02 -0.05 | 0.00 0.02", "Al8 | -1.51 0.01 3.08 | -0.01 -0.01 -0.07 | 0.00 0.04", "N4 | -1.47 -1.92 -2.60 | 0.01 0.07 0.04 | 0.00 -0.01", "Al9 | -3.02 -2.68 3.03 | -0.01 -0.02 0.04 | 0.00 0.01", "N5 | -1.49 -0.03 4.99 | -0.01 0.00 -0.02 | 0.00 0.00"]}, "curves_in_HSE06": {"columns": "x | Q in u½Å | the cell's energy in eV above its own minimum, of S_N–v_N(0) | of S_N–v_N(-1). Brackets mark a point that the curve leaves out, as one charge's electrons are changing their state there or before it, and a dash one that wasn't obtained.", "points": ["-1.82 | -3.81 | 2.599 | –", "-1.34 | -2.81 | 1.403 | –", "-0.89 | -1.87 | 0.608 | (1.954)", "-0.44 | -0.93 | 0.147 | 1.236", "0.00 | 0.00 | 0.000 | 0.614", "0.25 | 0.52 | 0.045 | 0.350", "0.50 | 1.05 | 0.176 | 0.158", "0.75 | 1.57 | 0.391 | 0.040", "1.00 | 2.09 | 0.685 | 0.000", "1.47 | 3.08 | 1.446 | 0.149", "1.94 | 4.05 | (2.434) | 0.603", "2.43 | 5.08 | (3.772) | 1.422", "2.89 | 6.06 | – | 2.671"]}, "host_crystal": {"primitive_cell_Å": ["3.1071 0.0000 0.0000", "-1.5536 2.6908 0.0000", "0.0000 0.0000 4.9789"], "supercell_matrix": [[-4, 0, 0], [1, -2, 2], [2, 5, 0]], "nearest_image_Å": 12.4, "means_over_directions_in_r²SCAN": {"optical_permittivity": 4.24, "static_permittivity": 8.23, "mean_longitudinal_optical_phonon_meV": 113}, "masses_of_one_band_and_valley_in_HSE06": {"electron": {"density_of_states": 0.3, "harmonic_mean": 0.3}, "hole": {"density_of_states": 1.6, "harmonic_mean": 0.64}}}, "notes_on_the_results": {"notes_with_values_in_HSE06_unless_they_name_another_method": ["At the other charge's structure S_N–v_N(0) has a lower electronic state than the one whose values are given: by 0.16 eV in DD-r²SCAN (net spin 0 μB), 0.07 eV in HISS (net spin 0 μB) and 0.12 eV in r²SCAN (net spin 0 μB)."]}, "run_times": ["HSE06 relaxation and search for lower electronic states in our DFT code, 3 runs (159 atoms): 23 to 24 s each on one H100.", "HSE06 in our DFT code: both charges' relaxations, the points of both curves, and the searches for lower electronic states (159 atoms): 125 s on one H100.", "HSE06 relaxation of the perfect supercell, and band edges in the primitive cell, in our DFT code (160 atoms): 16 s on one H200.", "HSE06 electron–phonon couplings with the band edges in our DFT code (159 atoms): 86 s on one H100.", "DD-r²SCAN in our DFT code: both charges' relaxations, the points of both curves, and the searches for lower electronic states (159 atoms): 222 s on one H100.", "DD-r²SCAN relaxation of the perfect supercell, and band edges in the primitive cell, in our DFT code (160 atoms): 17 s on one H200.", "HISS in our DFT code: both charges' relaxations, the points of both curves, and the searches for lower electronic states (159 atoms): 208 s on one H100.", "HISS relaxation of the perfect supercell, and band edges in the primitive cell, in our DFT code (160 atoms): 34 s on one H200.", "r²SCAN in our DFT code: both charges' relaxations, the points of both curves, and the searches for lower electronic states (159 atoms): 567 s on 32 vCPUs (Intel Xeon 6975P-C).", "r²SCAN relaxation of the perfect supercell, and band edges in the primitive cell, in our DFT code (160 atoms): 12 s on one H200."]}